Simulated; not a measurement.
{"formula": "Mn12O7F17", "space_group": "P1", "property": "relaxed structure and formation energy", "method": {"name": "r²SCAN+U (U = 1.7 eV on Mn)", "program": "dft", "known_error": "On oxides and halides with a U in our tests, it missed measured formation enthalpies by 0.03 eV per atom and volumes by 1% on average. Its competing phases and elements may have used any of our builds. Put on one zero, their energies agreed within 0.13 meV per atom in nine of ten, but about one magnetic run in fifty ended in another state."}, "notes": ["A learned potential took the relaxation's first steps, and DFT finished it. No distortion of lower symmetry was looked for, except any that an order of spins or orbitals brings, so the crystal may be unstable against one.", "The hull is built from a list of measured and predicted phases of these elements, in the same method. Most of those were relaxed by a learned potential and then loosely by DFT, which in a few left the potential's cell as it was.", "The energies of the metals with a U, and of O₂, F₂ and Cl₂, each have a shift that is fitted to measured formation enthalpies.", "In our tests on fluorides of Cr and Co, the method favoured the metal's higher valence by about 0.2 eV per metal atom, which bears on the energy above the hull.", "A label such as Mn1 counts that element's sites, in the structure's order.", "The formation energy is relative to Mn's fitted energy, O₂'s fitted energy and F₂'s fitted energy.", "r²SCAN+U can choose the wrong magnetic order, or give one to a crystal that really has none."], "caution": "Some of these results are doubtful; see the notes after them.", "values": {"formation_energy_eV_per_atom": -2.574, "energy_above_hull_meV_per_atom": 54, "band_gap_eV": 0.0, "states_at_fermi_level_per_eV_per_atom": 0.14, "unenhanced_sommerfeld_coefficient_mJ_per_K2_per_mol_of_atoms": 0.34, "density_g_per_cm3": 4.32, "volume_Å3_per_atom": 11.69, "magnetic_order": "ferromagnetic", "kind_of_order_is_decided_in_this_method": false, "net_moment_μB_per_formula_unit": 53.0, "dimensions_of_bonding": 3, "is_polar": true, "nearest_neighbours_Å": {"Mn–O": 1.87, "Mn–F": 1.95}, "neighbours": {"Mn1 and Mn9": "5 F at 2.02 to 2.27 Å and 1 O at 2.05 to 2.06 Å [MnF₅O octahedron, uneven bonds, angles 74 to 110°]", "Mn2, Mn10 and Mn11": "2 O at 1.90 to 1.94 Å and 4 F at 1.97 to 2.23 Å [MnO₂F₄ octahedron, uneven bonds, angles 79 to 101°]", "Mn3 and Mn8": "1 O at 1.97 to 1.98 Å and 5 F at 2.03 to 2.19 Å [MnOF₅ octahedron, angles 76 to 101°]", "Mn4": "3 O (2 at 1.90 and 1 at 1.97 Å) and 3 F (1 at 1.97, 1 at 2.25 and 1 at 2.27 Å) [MnO₃F₃ octahedron, uneven bonds, angles 78 to 99°]", "Mn5, Mn6 and Mn7": "2 O at 1.87 to 2.04 Å and 4 F at 1.99 to 2.32 Å [MnO₂F₄ octahedron, uneven bonds, angles 76 to 110°]", "Mn12": "2 O at 1.87 and 1.89 Å and 4 F at 1.95 to 2.26 Å [MnO₂F₄ octahedron, uneven bonds, angles 78 to 99°]", "O1": "3 Mn (1 at 1.87, 1 at 1.90 and 1 at 1.91 Å)", "O2, O4 and O6": "3 Mn at 1.87 to 2.06 Å", "O3 and O7": "3 Mn at 1.92 to 2.05 Å", "O5": "3 Mn (1 at 1.88, 1 at 1.90 and 1 at 1.98 Å)", "F1, F3, F8 and F9": "3 Mn at 1.98 to 2.32 Å", "F2 and F10": "3 Mn at 1.99 to 2.13 Å", "F4 and F13": "3 Mn at 2.12 to 2.25 Å", "F5, F6, F7, F15 and F17": "3 Mn at 1.97 to 2.27 Å", "F11, F12 and F14": "3 Mn at 1.95 to 2.19 Å", "F16": "3 Mn (1 at 1.99, 1 at 2.12 and 1 at 2.26 Å)"}, "shortest_distances_of_other_pairs_Å": {"Mn–Mn": 2.89}, "lowest_mixture_of_other_formulas": [{"formula": "MnF2", "space_group": "P4_2/mnm", "share_of_atoms": 0.708, "formation_energy_eV_per_atom": -2.953, "structure_is_from": "the Materials Project"}, {"formula": "MnO2", "space_group": "P4_2/mnm", "share_of_atoms": 0.292, "formation_energy_eV_per_atom": -1.836, "structure_is_from": "the Materials Project"}], "energy_above_that_mixture_meV_per_atom": 54}, "structure": {"cell": {"a": 4.745, "b": 5.698, "c": 15.631, "alpha": 89.37, "beta": 89.72, "gamma": 84.93}, "sites": [["Mn", "1a", 0, 0, 0], ["Mn", "1a", 0.0064, 0.6609, 0.1573], ["Mn", "1a", 0.02, 0.9677, 0.3269], ["Mn", "1a", 0.0253, 0.6711, 0.8195], ["Mn", "1a", 0.0159, 0.6502, 0.488], ["Mn", "1a", 0.4741, 0.4885, 0.3192], ["Mn", "1a", 0.4745, 0.4969, 0.6527], ["Mn", "1a", 0.4806, 0.1695, 0.4947], ["Mn", "1a", 0.5014, 0.5004, 0.9764], ["Mn", "1a", 0.502, 0.1703, 0.8193], ["Mn", "1a", 0.5153, 0.1684, 0.156], ["Mn", "1a", 0.9861, 0.9649, 0.6677], ["O", "1a", 0.2147, 0.71, 0.7133], ["O", "1a", 0.223, 0.7006, 0.3887], ["O", "1a", 0.2831, 0.4305, 0.2056], ["O", "1a", 0.2809, 0.4309, 0.8675], ["O", "1a", 0.28, 0.4485, 0.5489], ["O", "1a", 0.7815, 0.9382, 0.7712], ["O", "1a", 0.7854, 0.9315, 0.1101], ["F", "1a", 0.2079, 0.9515, 0.56], ["F", "1a", 0.2441, 0.7057, 0.0538], ["F", "1a", 0.2622, 0.9272, 0.2155], ["F", "1a", 0.2701, 0.9309, 0.8893], ["F", "1a", 0.2696, 0.2017, 0.3806], ["F", "1a", 0.2776, 0.2012, 0.7137], ["F", "1a", 0.3113, 0.2082, 0.0442], ["F", "1a", 0.7343, 0.4164, 0.4292], ["F", "1a", 0.7244, 0.4431, 0.7543], ["F", "1a", 0.7464, 0.2092, 0.9208], ["F", "1a", 0.7352, 0.2013, 0.2673], ["F", "1a", 0.7319, 0.2017, 0.6087], ["F", "1a", 0.7622, 0.4255, 0.0907], ["F", "1a", 0.7585, 0.9221, 0.4403], ["F", "1a", 0.7909, 0.697, 0.2664], ["F", "1a", 0.7692, 0.7005, 0.5907], ["F", "1a", 0.8185, 0.7032, 0.9287]], "relaxed_in": "r²SCAN+U (U = 1.7 eV on Mn)", "before_relaxation": {"source": "a calculated one from the Materials Project", "space_group": "P1", "cell": {"a": 4.823, "b": 5.815, "c": 15.793, "alpha": 89.53, "beta": 89.6, "gamma": 85.15}, "sites": [["Mn", "1a", 0, 0, 0], ["Mn", "1a", 0.001, 0.6727, 0.1583], ["Mn", "1a", 0.0228, 0.9816, 0.3264], ["Mn", "1a", 0.0253, 0.678, 0.8199], ["Mn", "1a", 0.0277, 0.6614, 0.4871], ["Mn", "1a", 0.4767, 0.4959, 0.3189], ["Mn", "1a", 0.4841, 0.5085, 0.6533], ["Mn", "1a", 0.4919, 0.1818, 0.4958], ["Mn", "1a", 0.4977, 0.5033, 0.9769], ["Mn", "1a", 0.5035, 0.1763, 0.8199], ["Mn", "1a", 0.5136, 0.1815, 0.1562], ["Mn", "1a", 0.9953, 0.9753, 0.6675], ["O", "1a", 0.222, 0.7193, 0.714], ["O", "1a", 0.225, 0.7085, 0.3831], ["O", "1a", 0.282, 0.447, 0.2104], ["O", "1a", 0.285, 0.4437, 0.869], ["O", "1a", 0.2919, 0.4593, 0.5479], ["O", "1a", 0.7856, 0.9447, 0.7712], ["O", "1a", 0.7861, 0.9465, 0.1072], ["F", "1a", 0.2223, 0.9596, 0.5579], ["F", "1a", 0.2419, 0.7136, 0.0524], ["F", "1a", 0.2557, 0.9461, 0.2142], ["F", "1a", 0.2572, 0.9466, 0.8913], ["F", "1a", 0.2743, 0.2088, 0.3828], ["F", "1a", 0.2826, 0.2128, 0.7121], ["F", "1a", 0.2905, 0.2217, 0.0452], ["F", "1a", 0.729, 0.4386, 0.4253], ["F", "1a", 0.7305, 0.4501, 0.756], ["F", "1a", 0.7399, 0.211, 0.9262], ["F", "1a", 0.7407, 0.2207, 0.2695], ["F", "1a", 0.7423, 0.213, 0.6069], ["F", "1a", 0.747, 0.4424, 0.0924], ["F", "1a", 0.7714, 0.9409, 0.4402], ["F", "1a", 0.7777, 0.721, 0.2673], ["F", "1a", 0.7807, 0.708, 0.5903], ["F", "1a", 0.809, 0.7097, 0.9294]]}}, "notes_on_the_results": {"notes": ["The states at the Fermi level are averaged over about 0.1 eV. Its bands overlap so little that this average may be what gives it most of them, so they and the Sommerfeld coefficient are only rough.", "Another state ties with parallel spins, which are shown by convention.", "Through its 1 to 3 O and 3 to 5 F, each Mn shares edges with 2 Mn, and corners with 8 Mn (Mn–O/F–Mn 116 to 138°).", "No other structure of this formula was found to lie lower.", "The magnetic order is undecided, since the lowest states are too close to rank with confidence.", "Occupations of the d shells' natural orbitals, out of 1 for each spin, with U = 1.7 eV on Mn: Mn1, majority 1.00 × 2, 0.99 × 2, 0.95 and minority 0.09, 0.06, 0.03 × 2, 0.02; Mn2, majority 1.00, 0.99 × 3, 0.56 and minority 0.19, 0.09, 0.08, 0.06, 0.03; Mn3, majority 1.00 × 2, 0.99 × 2, 0.87 and minority 0.11, 0.07, 0.04, 0.03, 0.02; Mn4, majority 1.00, 0.99 × 2, 0.97, 0.53 and minority 0.22, 0.09, 0.07, 0.06, 0.05. Other sites are left out.", "The electrons with a U may settle in several states, and this is the lowest that a search found in this cell.", "Any gap is under 0.05 eV, as the valence and conduction bands touch or nearly do.", "The crystal comes out as a metal with its U, which suits insulators: a U favours moments, and an order of charges or orbitals that would open a gap can be missed."]}, "run_times": {"relaxation_and_ground_state": ["The learned potential PET-OMat, first guess at the structure, which DFT may not use (36 atoms): 10 s on 4 vCPUs (AMD EPYC).", "r²SCAN+U single point, 68 runs (spin-polarised): from 23 s (36 atoms, 12 k-points, light settings) to 10 min (72 atoms, 112 k-points) on 16 vCPUs, summing to 2.1 h.", "r²SCAN+U search for the lowest filling of the orbitals (36 atoms, 9 k-points, spin-polarised, light settings): 42 s on 16 vCPUs (Intel Xeon).", "r²SCAN+U search for the lowest filling of the orbitals (36 atoms, 9 k-points, spin-polarised, light settings): 83 s on 4 vCPUs (Intel Xeon).", "r²SCAN+U relaxation, 6 runs (36 atoms, 96 k-points, spin-polarised): from 5.1 min (6 steps) to 9.8 min (9 steps) on 16 vCPUs (Intel Xeon), summing to 40 min.", "r²SCAN+U single point with band energies, 5 runs (36 atoms, 224 k-points, spin-polarised): from 4.6 min (bands at 30 k-points) to 8.2 min (bands at 144 k-points) on 16 vCPUs (Intel Xeon), summing to 30 min.", "Together these used 52 vCPU-hours."]}}